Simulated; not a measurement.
{"material": "Zn₀.₃₇₅Mg₀.₆₂₅S/Ge on Ge(110)", "family": "junctions between semiconductors of different families", "design": {"substrate": "Ge", "face": "110", "first": "Zn0.375Mg0.625S", "second": "Ge"}, "junction": "Zn₀.₃₇₅Mg₀.₆₂₅S/Ge on Ge(110)", "substrate": "Ge", "face": "110", "method": "VASP. Each layer is strained to the substrate's lattice and relaxed in r²SCAN+rVV10. Its band edges are HSE06's, plus the shift that spin–orbit coupling gives the valence edge in r²SCAN. A superlattice of the two, relaxed in r²SCAN, lines them up. An alloy's conduction edge is the centre of its lowest unfolded valley. Its valence edge comes from the centre of its cell's three top levels, split again by the standard three-band formula, with its parents' calculated splitting under this strain and the cell's own strength of spin–orbit coupling.", "check_against_measurements": {"summary": "Against 14 measured junctions between families, the barrier for holes missed by 0.38 eV on average and by up to 0.75. Ten have germanium or its tin alloy as one side, six of them from one laboratory, and all ten steps came out too large in size. Only two join a III–V to a II–VI, and both came out about 0.2 eV too small. The other two, with silicon and copper chloride, came out 0.6 eV too small, and silicon-rich layers were left out of these rules after that was seen. Ten were measured on (001), where the offset depends on the interface's make-up, and all were calculated on (110). Barriers for electrons missed by 0.34 on average, their changes were no better than predicting none, and the gaps weren't scored.", "properties": {"barrier for holes": {"bar": "missed, with values 0.38 eV off on average against a bar of 0.34, though its error in a change is 0.17 where predicting no change has 0.49", "least_change_taken_as_resolved": "0.65 eV"}}, "failed": {"barrier for electrons": "an error in a change of 0.34 eV, against a bar of 0.17 and 0.33 for predicting no change"}}, "limits": "The atoms are at rest and the interfaces abrupt. Each layer is taken as coherent and uniform, whether or not it could be grown so. This method's gaps are mostly too small, by up to about 0.3 eV in cubic III–V compounds, 0.5 in cubic II–VI ones and 0.9 in ZnO, so it can close a narrow gap that is really open. Real interfaces between families mix and dope each other, which is left out. Against the centre of the top levels in cells of 256 atoms, in r²SCAN without spin–orbit coupling, an alloy's valence edge was mostly within 0.04 eV, but up to 0.12 too low in alloys of very unlike anions, whose highest, partly localised level lay up to 0.18 above it. The small cell also mixes the valleys, so the conduction edge can lie 0.3 eV above the cell's lowest level, and is then uncertain by about 0.1.", "definition": "A barrier is the step in energy that a carrier meets in passing from the first layer into the second, as the mean of the superlattice's two interfaces. For electrons it is the second layer's conduction edge less the first's, and for holes the first layer's valence edge less the second's.", "barriers_eV": {"HSE06": {"electrons": -0.316, "holes": -2.634}, "HSE06 with spin–orbit coupling": {"electrons": -0.316, "holes": -2.725}}, "alignment_as_calculated": "of type I, with both carriers in the second layer, though its smaller barrier is near enough to zero for the method's error to change the type", "first_layer": {"material": "Zn0.375Mg0.625S", "cell": "one special quasirandom structure of 32 atoms", "unstrained_a_by_Vegards_law_A": 5.544, "mean_strain_in_plane_percent": 1.91, "strain_along_growth_axis_percent": -1.53, "mean_tensile_stress_in_plane_GPa": 2.2, "mean_bond_lengths_A": {"Mg–S": 2.453, "Zn–S": 2.366}, "band_gap_eV": {"HSE06": 3.761, "HSE06 with spin–orbit coupling": 3.757}, "HSE06_valleys_above_conduction_edge_eV": {"Γ": [0.0], "X": [0.72, 0.72, 0.71], "Δ": [0.91, 0.91, 0.89], "L": [1.47, 1.47, 1.61, 1.6]}, "splitting_of_top_two_valence_bands_from_its_parents_under_this_strain_eV": 0.154, "small_cells_own_highest_level_above_the_valence_edge_eV": 0.01, "structure_before_relaxing": {"cell_A": [[7.99, 0.0, 0.0], [0.0, 11.3, 0.0], [0.0, 0.0, 7.752]], "symbols": ["Zn", "S", "Zn", "S", "Mg", "S", "Zn", "S", "Zn", "S", "Mg", "S", "Zn", "S", "Mg", "S", "Mg", "S", "Mg", "S", "Mg", "S", "Mg", "S", "Zn", "S", "Mg", "S", "Mg", "S", "Mg", "S"], "positions_A": [[0.0, 0.0, 0.969], [0.0, 1.412, 2.907], [1.998, 2.825, 2.907], [1.998, 4.238, 0.969], [0.0, 0.0, 4.845], [0.0, 1.412, 6.783], [1.998, 2.825, 6.783], [1.998, 4.238, 4.845], [0.0, 5.65, 0.969], [0.0, 7.062, 2.907], [1.998, 8.475, 2.907], [1.998, 9.888, 0.969], [0.0, 5.65, 4.845], [0.0, 7.062, 6.783], [1.998, 8.475, 6.783], [1.998, 9.888, 4.845], [3.995, 0.0, 0.969], [3.995, 1.412, 2.907], [5.993, 2.825, 2.907], [5.993, 4.238, 0.969], [3.995, 0.0, 4.845], [3.995, 1.412, 6.783], [5.993, 2.825, 6.783], [5.993, 4.238, 4.845], [3.995, 5.65, 0.969], [3.995, 7.062, 2.907], [5.993, 8.475, 2.907], [5.993, 9.888, 0.969], [3.995, 5.65, 4.845], [3.995, 7.062, 6.783], [5.993, 8.475, 6.783], [5.993, 9.888, 4.845]]}, "structure_after_relaxing": {"cell_A": [[7.99, 0.0, 0.0], [0.0, 11.3, 0.0], [0.0, 0.0, 7.721]], "symbols": ["Zn", "S", "Zn", "S", "Mg", "S", "Zn", "S", "Zn", "S", "Mg", "S", "Zn", "S", "Mg", "S", "Mg", "S", "Mg", "S", "Mg", "S", "Mg", "S", "Zn", "S", "Mg", "S", "Mg", "S", "Mg", "S"], "positions_A": [[0.03, 0.027, 0.966], [0.049, 1.456, 2.836], [1.965, 2.845, 2.87], [1.995, 4.255, 0.964], [0.029, 0.02, 4.826], [0.05, 1.456, 6.816], [1.965, 2.845, 6.78], [1.932, 4.183, 4.824], [0.021, 5.596, 0.96], [0.014, 6.949, 2.894], [1.986, 8.408, 2.884], [1.935, 9.931, 0.968], [0.026, 5.583, 4.821], [0.014, 6.949, 6.75], [1.985, 8.412, 6.773], [2.0, 9.872, 4.827], [3.965, 0.031, 0.965], [3.929, 1.525, 2.893], [6.0, 2.851, 2.868], [5.989, 4.359, 0.964], [3.966, 0.029, 4.825], [3.929, 1.525, 6.757], [6.0, 2.85, 6.782], [6.062, 4.281, 4.825], [3.974, 5.608, 0.965], [3.998, 7.017, 2.845], [6.024, 8.428, 2.879], [6.056, 9.977, 0.967], [3.987, 5.575, 4.826], [3.996, 7.017, 6.806], [6.022, 8.426, 6.778], [5.992, 9.914, 4.828]]}}, "second_layer": {"material": "Ge", "cell": "four atoms", "unstrained_a_by_Vegards_law_A": 5.65, "mean_strain_in_plane_percent": 0.0, "strain_along_growth_axis_percent": -0.0, "mean_tensile_stress_in_plane_GPa": -0.1, "mean_bond_lengths_A": {"Ge–Ge": 2.447}, "band_gap_eV": {"HSE06": 0.812, "HSE06 with spin–orbit coupling": 0.716}, "HSE06_valleys_above_conduction_edge_eV": {"L": [-0.0, -0.0, 0.0, 0.0], "Γ": [0.09], "Δ": [0.24, 0.24, 0.24], "X": [0.44, 0.44, 0.44]}, "r2SCAN_splitting_of_top_two_valence_bands_eV": 0.0, "structure_before_relaxing": {"cell_A": [[3.995, 0.0, 0.0], [0.0, 5.65, 0.0], [0.0, 0.0, 3.995]], "symbols": ["Ge", "Ge", "Ge", "Ge"], "positions_A": [[0.0, 0.0, 0.999], [0.0, 1.412, 2.996], [1.998, 2.825, 2.996], [1.998, 4.238, 0.999]]}, "structure_after_relaxing": {"cell_A": [[3.995, 0.0, 0.0], [0.0, 5.65, 0.0], [0.0, 0.0, 3.995]], "symbols": ["Ge", "Ge", "Ge", "Ge"], "positions_A": [[0.0, 0.0, 0.999], [0.0, 1.412, 2.996], [1.998, 2.825, 2.996], [1.998, 4.238, 0.999]]}}, "superlattice_before_relaxing": {"cell_A": [[7.99, 0.0, 0.0], [0.0, 11.3, 0.0], [0.0, 0.0, 31.422]], "symbols": ["Zn", "S", "Zn", "S", "Mg", "S", "Zn", "S", "Zn", "S", "Mg", "S", "Zn", "S", "Mg", "S", "Mg", "S", "Mg", "S", "Mg", "S", "Mg", "S", "Zn", "S", "Mg", "S", "Mg", "S", "Mg", "S", "Zn", "S", "Zn", "S", "Mg", "S", "Zn", "S", "Zn", "S", "Mg", "S", "Zn", "S", "Mg", "S", "Mg", "S", "Mg", "S", "Mg", "S", "Mg", "S", "Zn", "S", "Mg", "S", "Mg", "S", "Mg", "S", "Ge", "Ge", "Ge", "Ge", "Ge", "Ge", "Ge", "Ge", "Ge", "Ge", "Ge", "Ge", "Ge", "Ge", "Ge", "Ge", "Ge", "Ge", "Ge", "Ge", "Ge", "Ge", "Ge", "Ge", "Ge", "Ge", "Ge", "Ge", "Ge", "Ge", "Ge", "Ge", "Ge", "Ge", "Ge", "Ge", "Ge", "Ge", "Ge", "Ge", "Ge", "Ge", "Ge", "Ge", "Ge", "Ge", "Ge", "Ge", "Ge", "Ge", "Ge", "Ge", "Ge", "Ge", "Ge", "Ge", "Ge", "Ge", "Ge", "Ge", "Ge", "Ge", "Ge", "Ge"], "positions_A": [[0.03, 0.027, 0.966], [0.049, 1.456, 2.836], [1.965, 2.845, 2.87], [1.995, 4.255, 0.964], [0.029, 0.02, 4.826], [0.05, 1.456, 6.816], [1.965, 2.845, 6.78], [1.932, 4.183, 4.824], [0.021, 5.596, 0.96], [0.014, 6.949, 2.894], [1.986, 8.408, 2.884], [1.935, 9.931, 0.968], [0.026, 5.583, 4.821], [0.014, 6.949, 6.75], [1.985, 8.412, 6.773], [2.0, 9.872, 4.827], [3.965, 0.031, 0.965], [3.929, 1.525, 2.893], [6.0, 2.851, 2.868], [5.989, 4.359, 0.964], [3.966, 0.029, 4.825], [3.929, 1.525, 6.757], [6.0, 2.85, 6.782], [6.062, 4.281, 4.825], [3.974, 5.608, 0.965], [3.998, 7.017, 2.845], [6.024, 8.428, 2.879], [6.056, 9.977, 0.967], [3.987, 5.575, 4.826], [3.996, 7.017, 6.806], [6.022, 8.426, 6.778], [5.992, 9.914, 4.828], [0.03, 0.027, 8.686], [0.049, 1.456, 10.556], [1.965, 2.845, 10.591], [1.995, 4.255, 8.685], [0.029, 0.02, 12.547], [0.05, 1.456, 14.537], [1.965, 2.845, 14.5], [1.932, 4.183, 12.545], [0.021, 5.596, 8.681], [0.014, 6.949, 10.615], [1.986, 8.408, 10.605], [1.935, 9.931, 8.689], [0.026, 5.583, 12.542], [0.014, 6.949, 14.47], [1.985, 8.412, 14.494], [2.0, 9.872, 12.548], [3.965, 0.031, 8.686], [3.929, 1.525, 10.614], [6.0, 2.851, 10.589], [5.989, 4.359, 8.684], [3.966, 0.029, 12.546], [3.929, 1.525, 14.478], [6.0, 2.85, 14.502], [6.062, 4.281, 12.546], [3.974, 5.608, 8.686], [3.998, 7.017, 10.566], [6.024, 8.428, 10.6], [6.056, 9.977, 8.687], [3.987, 5.575, 12.547], [3.996, 7.017, 14.527], [6.022, 8.426, 14.498], [5.992, 9.914, 12.549], [7.99, 0.0, 16.44], [7.99, 1.412, 18.438], [1.998, 2.825, 18.438], [1.998, 4.238, 16.44], [7.99, 0.0, 20.435], [7.99, 1.412, 22.433], [1.998, 2.825, 22.433], [1.998, 4.238, 20.435], [7.99, 0.0, 24.431], [7.99, 1.412, 26.428], [1.998, 2.825, 26.428], [1.998, 4.238, 24.431], [7.99, 0.0, 28.426], [7.99, 1.412, 30.423], [1.998, 2.825, 30.423], [1.998, 4.238, 28.426], [7.99, 5.65, 16.44], [7.99, 7.062, 18.438], [1.998, 8.475, 18.438], [1.998, 9.888, 16.44], [7.99, 5.65, 20.435], [7.99, 7.062, 22.433], [1.998, 8.475, 22.433], [1.998, 9.888, 20.435], [7.99, 5.65, 24.431], [7.99, 7.062, 26.428], [1.998, 8.475, 26.428], [1.998, 9.888, 24.431], [7.99, 5.65, 28.426], [7.99, 7.062, 30.423], [1.998, 8.475, 30.423], [1.998, 9.888, 28.426], [3.995, 0.0, 16.44], [3.995, 1.412, 18.438], [5.993, 2.825, 18.438], [5.993, 4.238, 16.44], [3.995, 0.0, 20.435], [3.995, 1.412, 22.433], [5.993, 2.825, 22.433], [5.993, 4.238, 20.435], [3.995, 0.0, 24.431], [3.995, 1.412, 26.428], [5.993, 2.825, 26.428], [5.993, 4.238, 24.431], [3.995, 0.0, 28.426], [3.995, 1.412, 30.423], [5.993, 2.825, 30.423], [5.993, 4.238, 28.426], [3.995, 5.65, 16.44], [3.995, 7.062, 18.438], [5.993, 8.475, 18.438], [5.993, 9.888, 16.44], [3.995, 5.65, 20.435], [3.995, 7.062, 22.433], [5.993, 8.475, 22.433], [5.993, 9.888, 20.435], [3.995, 5.65, 24.431], [3.995, 7.062, 26.428], [5.993, 8.475, 26.428], [5.993, 9.888, 24.431], [3.995, 5.65, 28.426], [3.995, 7.062, 30.423], [5.993, 8.475, 30.423], [5.993, 9.888, 28.426]]}, "superlattice_after_relaxing": {"cell_A": [[7.99, 0.0, 0.0], [0.0, 11.3, 0.0], [0.0, 0.0, 31.422]], "symbols": ["Zn", "S", "Zn", "S", "Mg", "S", "Zn", "S", "Zn", "S", "Mg", "S", "Zn", "S", "Mg", "S", "Mg", "S", "Mg", "S", "Mg", "S", "Mg", "S", "Zn", "S", "Mg", "S", "Mg", "S", "Mg", "S", "Zn", "S", "Zn", "S", "Mg", "S", "Zn", "S", "Zn", "S", "Mg", "S", "Zn", "S", "Mg", "S", "Mg", "S", "Mg", "S", "Mg", "S", "Mg", "S", "Zn", "S", "Mg", "S", "Mg", "S", "Mg", "S", "Ge", "Ge", "Ge", "Ge", "Ge", "Ge", "Ge", "Ge", "Ge", "Ge", "Ge", "Ge", "Ge", "Ge", "Ge", "Ge", "Ge", "Ge", "Ge", "Ge", "Ge", "Ge", "Ge", "Ge", "Ge", "Ge", "Ge", "Ge", "Ge", "Ge", "Ge", "Ge", "Ge", "Ge", "Ge", "Ge", "Ge", "Ge", "Ge", "Ge", "Ge", "Ge", "Ge", "Ge", "Ge", "Ge", "Ge", "Ge", "Ge", "Ge", "Ge", "Ge", "Ge", "Ge", "Ge", "Ge", "Ge", "Ge", "Ge", "Ge", "Ge", "Ge", "Ge", "Ge"], "positions_A": [[0.019, -0.045, 0.916], [0.059, 1.261, 2.891], [1.972, 2.64, 2.884], [1.998, 4.138, 1.01], [0.032, -0.201, 4.839], [0.059, 1.249, 6.81], [1.976, 2.635, 6.769], [1.935, 3.984, 4.832], [0.024, 5.555, 0.936], [0.009, 6.748, 2.977], [1.977, 8.179, 2.857], [1.921, 9.769, 0.961], [0.02, 5.367, 4.864], [0.009, 6.753, 6.769], [1.98, 8.21, 6.736], [2.007, 9.667, 4.786], [3.986, -0.162, 1.04], [3.944, 1.335, 2.959], [6.021, 2.645, 2.817], [5.995, 4.208, 0.909], [3.971, -0.179, 4.86], [3.943, 1.318, 6.781], [6.018, 2.638, 6.742], [6.055, 4.069, 4.787], [3.975, 5.559, 0.92], [3.999, 6.824, 2.916], [6.025, 8.188, 2.882], [6.075, 9.781, 0.984], [3.982, 5.365, 4.855], [3.994, 6.825, 6.812], [6.018, 8.224, 6.741], [5.993, 9.713, 4.798], [0.03, -0.18, 8.673], [0.058, 1.238, 10.548], [1.974, 2.624, 10.547], [2.001, 4.05, 8.663], [0.036, -0.216, 12.521], [0.078, 1.284, 14.494], [1.976, 2.763, 14.52], [1.933, 3.971, 12.471], [0.019, 5.38, 8.681], [0.005, 6.742, 10.606], [1.978, 8.191, 10.528], [1.939, 9.728, 8.641], [0.021, 5.337, 12.506], [0.0, 6.801, 14.399], [1.983, 8.265, 14.435], [2.001, 9.658, 12.451], [3.968, -0.179, 8.698], [3.94, 1.306, 10.634], [6.015, 2.622, 10.536], [5.99, 4.141, 8.648], [3.961, -0.206, 12.555], [3.913, 1.311, 14.502], [6.005, 2.635, 14.448], [6.051, 4.055, 12.48], [3.979, 5.406, 8.679], [3.995, 6.811, 10.56], [6.018, 8.213, 10.526], [6.054, 9.772, 8.64], [3.976, 5.339, 12.512], [3.995, 6.853, 14.466], [6.007, 8.28, 14.399], [5.991, 9.722, 12.437], [7.997, 0.09, 16.565], [7.982, 1.66, 18.45], [1.995, 3.057, 18.475], [1.993, 4.305, 16.38], [7.983, 0.216, 20.436], [7.986, 1.638, 22.432], [1.994, 3.051, 22.46], [1.994, 4.468, 20.464], [7.989, 0.225, 24.43], [7.988, 1.628, 26.429], [1.999, 3.038, 26.472], [1.995, 4.456, 24.468], [7.988, 0.236, 28.433], [7.99, 1.518, 30.507], [2.005, 2.925, 30.374], [1.995, 4.479, 28.466], [7.982, 5.708, 16.54], [7.991, 7.315, 18.416], [1.994, 8.732, 18.472], [1.99, 9.978, 16.382], [7.985, 5.878, 20.417], [7.989, 7.285, 22.427], [1.994, 8.698, 22.471], [1.993, 10.109, 20.48], [7.99, 5.873, 24.429], [7.991, 7.294, 26.42], [2.0, 8.702, 26.46], [1.996, 10.115, 24.462], [7.992, 5.891, 28.415], [8.0, 7.126, 30.516], [1.988, 8.556, 30.346], [2.003, 10.131, 28.457], [3.981, 0.089, 16.555], [3.997, 1.654, 18.446], [5.988, 3.076, 18.487], [5.985, 4.315, 16.396], [3.994, 0.216, 20.434], [3.993, 1.64, 22.427], [5.99, 3.052, 22.47], [5.989, 4.466, 20.482], [3.993, 0.226, 24.422], [3.996, 1.623, 26.423], [5.99, 3.041, 26.457], [5.991, 4.461, 24.465], [3.999, 0.255, 28.442], [4.006, 1.529, 30.523], [5.993, 2.935, 30.336], [5.998, 4.481, 28.439], [3.993, 5.71, 16.566], [3.986, 7.314, 18.434], [5.988, 8.731, 18.439], [5.994, 9.998, 16.348], [3.993, 5.879, 20.431], [3.991, 7.287, 22.436], [5.99, 8.695, 22.466], [5.989, 10.098, 20.465], [3.992, 5.87, 24.432], [3.994, 7.285, 26.425], [5.989, 8.7, 26.462], [5.99, 10.114, 24.46], [3.996, 5.892, 28.428], [3.987, 7.146, 30.523], [6.005, 8.547, 30.373], [5.989, 10.119, 28.469]]}, "run_times": ["r²SCAN+rVV10 relaxation of a strained layer in VASP, 2 runs (4 to 32 atoms): 65 to 1,764 s each on 16 vCPUs (AMD EPYC, Intel Xeon).", "r²SCAN and HSE06 levels of a strained layer in VASP, 2 runs (4 to 32 atoms): 246 to 1,485 s each on 16 vCPUs (Intel Xeon).", "r²SCAN levels of a strained layer, without and with spin–orbit coupling, in VASP, 2 runs (4 to 32 atoms): 62 to 354 s each on 16 vCPUs (AMD EPYC, Intel Xeon).", "r²SCAN relaxation of the superlattice in VASP, 2 runs (128 atoms): 3,159 to 4,250 s each on 60 vCPUs (AMD EPYC)."]}